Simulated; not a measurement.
{"formula": "AlSeBr7", "space_group": "Pc", "property": "electric field gradients and quadrupole couplings", "method": {"name": "r²SCAN+rVV10", "program": "dft", "known_error": "In our tests on 74 crystals, 83 quadrupole couplings of various elements lay typically 10% from the measured ones, and within 25% four times in five, though small ones can be far off."}, "notes": ["The gradients are for atoms at rest. Vzz is the tensor's principal value of largest size. A coupling is the size of eQVzz/h, for the isotope's tabulated quadrupole moment Q (Stone, IAEA, INDC(NDS)-0833, 2021). A site's number counts its element's sites in the structure's order.", "The remaining notes are on the crystal's structure and ground state.", "In a crystal of molecules, the gap in r²SCAN+rVV10 was typically 35 to 45% narrower than by G₀W₀ in our tests."], "caution": "Some of these results are doubtful; see the notes after them.", "structure": {"cell": {"a": 6.518, "b": 6.451, "c": 14.577, "beta": 100.82}, "sites": [["Al", "2a", 0, 0.0077, 0], ["Se", "2a", 0.2798, 0.4243, 0.1636], ["Br", "2a", 0.1295, 0.3717, 0.7658], ["Br", "2a", 0.3354, 0.125, 1.0008], ["Br", "2a", 0.4755, 0.1948, 0.271], ["Br", "2a", 0.5508, 0.3637, 0.6339], ["Br", "2a", 0.7816, 0.15, 0.8721], ["Br", "2a", 0.904, 0.1239, 0.1368], ["Br", "2a", 0.9749, 0.348, 0.4909]], "relaxed_in": "r²SCAN+rVV10", "starting_structure": "a measured one from the Crystallography Open Database"}, "values": {"sites": {"Al": {"Vzz_1e21_V_per_m2": -0.35, "asymmetry": 0.89, "isotope": "27Al", "quadrupole_coupling_size_MHz": 1.23, "highest_NQR_line_MHz": 0.332}, "Se": {"Vzz_1e21_V_per_m2": -18.3, "asymmetry": 0.24}, "Br1": {"Vzz_1e21_V_per_m2": 80.8, "asymmetry": 0.04, "Vzz_axis": "towards a neighbouring Se", "isotope": "79Br", "quadrupole_coupling_size_MHz": 603, "highest_NQR_line_MHz": 302}, "Br2": {"Vzz_1e21_V_per_m2": 23.3, "asymmetry": 0.75, "Vzz_axis": "towards a neighbouring Al", "isotope": "79Br", "quadrupole_coupling_size_MHz": 174, "highest_NQR_line_MHz": 94.8}, "Br3": {"Vzz_1e21_V_per_m2": 84.9, "asymmetry": 0.01, "Vzz_axis": "towards a neighbouring Se", "isotope": "79Br", "quadrupole_coupling_size_MHz": 634, "highest_NQR_line_MHz": 317}, "Br4": {"Vzz_1e21_V_per_m2": 78.9, "asymmetry": 0.02, "Vzz_axis": "towards a neighbouring Se", "isotope": "79Br", "quadrupole_coupling_size_MHz": 589, "highest_NQR_line_MHz": 295}, "Br5": {"Vzz_1e21_V_per_m2": 23.4, "asymmetry": 0.53, "Vzz_axis": "towards a neighbouring Al", "isotope": "79Br", "quadrupole_coupling_size_MHz": 175, "highest_NQR_line_MHz": 91.3}, "Br6": {"Vzz_1e21_V_per_m2": 22.3, "asymmetry": 0.94, "Vzz_axis": "towards a neighbouring Al", "isotope": "79Br", "quadrupole_coupling_size_MHz": 166, "highest_NQR_line_MHz": 94.6}, "Br7": {"Vzz_1e21_V_per_m2": 25.5, "asymmetry": 0.36, "Vzz_axis": "along b (towards a neighbouring Al)", "isotope": "79Br", "quadrupole_coupling_size_MHz": 191, "highest_NQR_line_MHz": 97.3}}}, "ground_state": {"method": "r²SCAN+rVV10", "program": "dft", "energy_above_hull_meV_per_atom": 0, "magnetic_order": "none"}, "notes_on_the_results": {"notes": ["By Löwdin's projections, Br1's p orbital along the axis of Vzz holds 1.20 electrons, and the two across it 1.93 each on average; Br3's p orbital along the axis of Vzz holds 1.18 electrons, and the two across it 1.93 each on average; Br4's p orbital along the axis of Vzz holds 1.22 electrons, and the two across it 1.93 each on average. These counts move charge from anions to cations, so they compare only between sites with like neighbours, and to about 0.03 electron. In our tests such counts followed large changes of a gradient, but not always those of about 10%.", "Where the asymmetry is near 1, Vzz's sign and axis say little."]}, "run_times": {"this_property": ["r²SCAN+rVV10 single point with electric field gradients (18 atoms, 72 k-points): 24 s on 16 vCPUs (AMD EPYC).", "r²SCAN+rVV10 single point (18 atoms, 72 k-points): 30 s on 16 vCPUs (AMD EPYC).", "Together these used 14 vCPU-minutes."]}}